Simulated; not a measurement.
{"fragment": "MoI2", "formula": "MoI2", "face": "Mo(321)", "about": "Part of a network of reactions for the thermal atomic layer deposition of Mo on itself. The slab was cut from the crystal at rev-vdW-DF2's lattice (a = 3.149 Å), and is 8.2 Å thick, with its lowest 45% of atoms held. It has narrow (110) terraces, between close-packed steps. In rev-vdW-DF2's tests of this slab with Cl, CO and an adatom, a finer k-mesh than the energies' moved an energy of adsorption by up to 0.02 eV (0.9%), a wider cell (where the site was the same) by 0.010 eV (0.5%), and more held layers by 0.007 eV (0.4%), where the percentages are of those energies' mean size.", "method": "Plane-wave PAW DFT. rev-vdW-DF2 made the structures and vibrations, from starts that learned potentials proposed, and r²SCAN+rVV10, optB88-vdW and RPBE are single points on those structures. optB88-vdW is close kin to rev-vdW-DF2, so their agreement shows little, and RPBE has no dispersion, so it binds large fragments too weakly. A star marks what is adsorbed. Each fragment is alone in its cell on a clean face, where a film that grows is crowded and rough. Energies are electronic, with no zero-point energy unless they say so. The slab is Mo66, with its lowest 30 atoms held, in a cell of 1.11 nm² by 25 Å, with a dipole correction. Its k-mesh is 2×2 shifted for structures and 3×3 for energies, which are extrapolated from a Gaussian smearing of 0.2 eV. Each energy had a search for lower electronic states. rev-vdW-DF2's also tested for a magnet, and the other methods have spin only where it found one. Free molecules and solids were relaxed in rev-vdW-DF2 too, in cells and meshes of their own, and each method has one cutoff for them and the slab. Atoms count as bonded within 1.22 times the sum of their covalent radii plus 0.1 Å, and hollows of different stacking aren't told apart. Wavenumbers are with the slab held still, so by the reduced mass the stretch of a bond to one of its atoms is too low, by up to about half where that atom is much the lighter.", "search": "The learned potential PET-MAD relaxed 112 starts, which were made by docking it at random sites. It then tried 64 changes to the lowest. Another learned potential relaxed 144 more starts. DFT relaxed 5 of the proposed structures.", "known_errors": ["Against 9 binding energies of H, O and small molecules on Ru, Rh and Ir, derived from measurements, the mean absolute error was 0.33 eV (29% of the mean size) in rev-vdW-DF2, 0.49 (43%) in r²SCAN+rVV10, 0.33 (29%) in optB88-vdW and 0.29 (25%) in RPBE. In rev-vdW-DF2, all of them were too strong. RPBE's error is mostly that of NH₃ and two alkanes, which it binds too weakly or not at all. In rev-vdW-DF2, 7 differences between them of over 0.2 eV (0.61 on average) were 25% off, and 100% had the right sign. So rev-vdW-DF2 missed our pass mark (0.2 eV and 25%, with differences under 50% off and 85% right in sign). Trends between faces are barely tested. No measured case had a halogen, a precursor or a large ligand, or was on Mo or a compound.", "In all 26 whole reactions that were checked against tabulated enthalpies (of metal halides, carbonyls and RuO₄), all four methods put the way from the gaseous precursor to the film too far uphill, by a mean 1.6 to 1.9 eV a molecule (47% to 57% of the mean size). Their spread doesn't show this error, and how it's shared among the steps is unknown.", "A random 75 early fragments were searched again, about three times as hard and from another seed. In rev-vdW-DF2 that found a state over 0.1 eV lower (3% of a mean formation energy) in 6 of them, by at most 0.8 eV. The larger ones among them had had about 50 to 65 starts on PET-MAD, where later ones have 112."], "first_starts_that_became_something_else_on_PET-MAD": {"MoI* + I*": 27}, "formation_energy_eV": {"reaction": "Mo(solid) + 2 HI(g) → MoI2* + H2(g)", "rev-vdW-DF2": -4.95, "r²SCAN+rVV10": -5.41, "optB88-vdW": -4.99, "RPBE": -4.01, "range": "1.40 eV, 29% of their mean size (0.46 eV without RPBE)", "signs": "agree"}, "in_rev-vdW-DF2": {"bonded": "Mo to 6 Mo; I to 2 Mo; I to 3 Mo", "bonds_to_the_slab_Å": {"Mo1–Mo(s)": [2.42, 2.59, 2.79, 2.83, 3.01, 3.01], "I2–Mo(s)": [2.87, 2.88], "I3–Mo(s)": [2.92, 2.94, 2.98]}, "own_bonds_Å": {"Mo1–I2": 2.9, "Mo1–I3": 3.16}, "bader_charge_e": -0.76, "bader_charges_e": {"Mo1": 0.12, "I2": -0.44, "I3": -0.44}, "work_function_eV": {"clean": 4.45, "with_it": 4.3}, "d_band_centre_of_the_bonded_atoms_when_clean_eV": -0.18, "largest_move_of_a_slab_atom_Å": 0.11, "wavenumbers_cm-1": "42 54 56 58 95 107 111 139 215", "poses_and_their_eV_above_it_on_the_structures_mesh": [["Mo to 6 Mo; I to 2 Mo; I to 3 Mo", 0.0], ["Mo to 6 Mo; I to 3 Mo; I to 2 Mo", 0.05], ["Mo to 6 Mo; I to 2 Mo; I to 3 Mo", 0.15]], "structure_Å": "Mo1 0.00 0.00 0.71; I2 -1.68 -1.47 2.57; I3 0.98 2.68 2.07; Mo(s) -0.89 0.05 -1.54; Mo(s) 1.13 -1.83 -1.39; Mo(s) 2.11 0.56 -0.70; Mo(s) 0.07 2.42 -0.69; Mo(s) -2.85 -0.71 0.05; Mo(s) -0.84 -2.63 0.09; Mo(s) 1.03 4.87 0.05; Mo(s) 3.08 2.92 0.02"}, "doubts": ["Some of these results are doubtful; see the notes after them."], "notes_on_the_results": {"doubts": ["In DFT 2 of its 5 starts didn't stay whole, and the lowest of those became MoI* + I*, so this minimum may be a high and short-lived one, whose energy is no guide to how strongly the face binds it."]}, "run_times": ["a search for a fragment's poses with the learned potential PET-MAD (69 atoms): 295 s on 16 vCPUs (Intel Xeon).", "relaxations with a learned potential, and not DFT (69 atoms): 15 s on one shared H100.", "rev-vdW-DF2 relaxation of a slab, 6 runs (66 to 69 atoms): 29 to 197 s each on 16 vCPUs (AMD EPYC, Intel Xeon).", "rev-vdW-DF2 single point on a slab, with a search for lower electronic states, 3 runs (66 to 69 atoms): 16 to 473 s each on 16 vCPUs (AMD EPYC).", "r²SCAN+rVV10 single point on a slab, with a search for lower electronic states, 2 runs (66 to 69 atoms): 117 to 380 s each on 16 vCPUs (AMD EPYC, Intel Xeon).", "optB88-vdW single point on a slab, with a search for lower electronic states, 2 runs (66 to 69 atoms): 36 to 93 s each on 16 vCPUs (AMD EPYC).", "RPBE single point on a slab, with a search for lower electronic states, 2 runs (66 to 69 atoms): 34 to 46 s each on 16 vCPUs (AMD EPYC).", "rev-vdW-DF2 force constants of an adsorbate by finite differences in the DFT code (69 atoms): 200 s on 16 vCPUs (AMD EPYC)."]}